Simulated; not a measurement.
{"formula": "PrEuCuS3", "space_group": "Pnma", "property": "altermagnetism and spin splitting", "method": {"name": "r²SCAN", "program": "our DFT code", "known_error": "Its classing of a given order agreed with a second analysis for all 137 antiferromagnets in our tests, so it is as sure as the calculated order and structure."}, "notes": ["These values belong to the calculated collinear order, which may well not be the real one, and another order would have others.", "The class leaves out the moments of the 4f electrons that are held in the core, and so holds only while those have no order of their own.", "The remaining notes are on the crystal's structure and ground state.", "Pr is calculated as trivalent, with its 4f electrons held in the core, so their moment and levels are left out. Its PAW file is pslibrary's, regenerated with an added f projector that was set by agreement with VASP.", "r²SCAN can make the volume of a compound of divalent Eu 5% too small.", "r²SCAN puts europium's filled 4f states too high, so the real gap may be much wider than r²SCAN's.", "r²SCAN can choose the wrong magnetic order, or give one to a crystal that really has none."], "caution": "The crystal's structure or ground state is in some doubt; see the notes after the results.", "values": {"is_altermagnet_without_the_4f_moments_of_Pr": false, "largest_spin_moment_within_a_sphere_without_the_4f_moments_of_Pr_μB": 6.8, "best_other_order_less_best_altermagnet_meV_per_magnetic_atom": -1.3}, "structure": {"cell": {"a": 11.123, "b": 4.047, "c": 11.473}, "sites": [["Pr", "4c", 0.0136, 0.25, 0.1825], ["Eu", "4c", 0.1819, 0.25, 0.5066], ["Cu", "4c", 0.257, 0.25, 0.7848], ["S", "4c", 0.1191, 0.25, 0.9418], ["S", "4c", 0.2789, 0.25, 0.1929], ["S", "4c", 0.4487, 0.25, 0.8627]], "relaxed_in": "r²SCAN", "starting_structure": "a calculated one from the Materials Project"}, "ground_state": {"method": "r²SCAN", "program": "our DFT code", "energy_above_hull_meV_per_atom": 0, "magnetic_order_without_the_4f_moments_of_Pr": "antiferromagnetic", "kind_of_order_is_decided_in_this_method": false}, "notes_on_the_results": {"notes": ["In the calculated order, spins are parallel out to 4.05 Å, and opposed in all of the Eu–Eu pairs at 4.53 Å and in none at 6.27 Å. The real crystal's pattern can be another.", "It isn't an altermagnet, since an inversion takes one spin's atoms to the other's, which makes the two spins' bands the same at every k-point. Of the orders that were searched, the best altermagnet lies 1.3 meV per Eu higher. That compares the best order of each sort on the structure and k-points of the search's rougher runs, and so leaves out what each gains by relaxing.", "The remaining notes are on the crystal's structure and ground state.", "The magnetic order is undecided, since the lowest states are too close to rank with confidence."]}}